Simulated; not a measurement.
{"material": "amorphous As₂₈Ge₈Se₅₉S₅", "nominal_atomic_percent": {"As": 28.0, "Ge": 8.0, "S": 5.0, "Se": 59.0}, "how_its_cells_were_made": "A learned potential (a NEP) cooled 6 melts of about 100 atoms (starting temperature 1200 K) at 0.7 K/ps, under 0.3 GPa, and another, PET-MAD, annealed them. VASP, in r²SCAN+rVV10 without spin, then relaxed each glass's atoms and volume at 0 K. The melts were cooled under a load, which was chosen to bring six trial glasses near their measured densities. So fast a quench leaves more disorder than a real glass has, and the composition may really crystallise or unmix.", "cell": "Number 2 of 6. One cell's values scatter about the glass's.", "atoms_in_the_cell": {"As": 28, "Ge": 8, "S": 5, "Se": 59}, "structure": {"method": "A learned potential's quench, last relaxed in r²SCAN+rVV10 by our DFT code.", "cubic_cell_side_angstrom": 14.332, "positions_angstrom": {"As": [[5.89, 0.15, 13.83], [9.46, 11.58, 9.36], [4.74, 0.72, 5.44], [7.33, 13.65, 3.85], [3.11, 1.73, 10.64], [7.37, 5.07, 4.94], [10.01, 4.28, 11.26], [13.29, 4.52, 14.05], [1.22, 13.31, 11.78], [4.22, 8.36, 0.02], [1.7, 7.49, 2.1], [0.4, 5.28, 5.2], [7.98, 1.78, 9.86], [6.82, 11.17, 6.58], [1.11, 6.66, 12.65], [11.24, 10.72, 3.49], [9.6, 0.12, 0.02], [11.43, 0.8, 9.34], [4.73, 9.79, 9.57], [6.5, 11.29, 10.47], [11.13, 12.74, 6.83], [3.42, 6.59, 4.94], [8.9, 11.25, 13.1], [13.46, 13.65, 2.94], [9.39, 7.3, 2.94], [4.36, 4.59, 9.75], [9.22, 2.48, 3.62], [13.62, 7.92, 9.53]], "Ge": [[11.24, 5.18, 4.85], [1.25, 10.38, 10.08], [5.38, 13.99, 8.46], [1.35, 2.14, 4.42], [8.75, 6.42, 13.86], [5.02, 11.62, 1.62], [6.97, 3.8, 0.03], [12.74, 14.04, 13.97]], "S": [[8.87, 13.4, 12.4], [11.58, 11.43, 8.65], [0.03, 3.15, 5.89], [7.31, 1.89, 13.21], [7.23, 13.25, 7.39]], "Se": [[11.33, 1.56, 13.48], [2.52, 8.63, 4.13], [3.9, 14.15, 3.41], [5.73, 9.37, 1.65], [9.59, 0.11, 3.88], [4.13, 3.52, 11.91], [0.69, 14.21, 4.74], [0.3, 0.21, 0.98], [4.25, 11.86, 3.86], [9.95, 6.62, 11.83], [2.06, 9.33, 0.58], [11.16, 12.72, 0.77], [1.98, 6.05, 6.82], [10.17, 8.88, 4.61], [1.23, 4.29, 13.28], [1.51, 3.34, 2.37], [6.43, 5.92, 13.36], [3.43, 13.87, 7.13], [13.84, 9.45, 11.41], [11.3, 2.81, 4.8], [12.81, 6.11, 6.36], [5.96, 1.97, 8.55], [6.57, 10.65, 12.75], [9.97, 10.16, 11.23], [13.21, 12.85, 12.0], [9.34, 5.95, 6.04], [5.2, 7.59, 6.2], [12.59, 11.5, 5.35], [7.82, 4.16, 10.25], [11.27, 4.57, 9.23], [3.59, 2.76, 5.02], [9.14, 4.44, 0.8], [8.14, 11.47, 4.48], [4.28, 1.45, 0.6], [0.91, 1.36, 11.6], [3.45, 6.76, 10.3], [2.5, 3.29, 8.91], [1.08, 12.64, 9.46], [8.39, 9.88, 7.88], [7.56, 2.72, 5.37], [9.6, 1.66, 8.06], [13.47, 6.94, 14.05], [7.13, 12.97, 1.43], [9.47, 8.35, 0.73], [3.19, 10.03, 11.41], [12.64, 0.22, 7.32], [0.34, 5.95, 10.44], [4.98, 13.16, 10.63], [13.26, 9.63, 2.77], [12.77, 2.87, 9.77], [1.0, 9.06, 8.18], [5.47, 3.17, 1.73], [3.64, 12.56, 0.06], [3.72, 6.38, 1.3], [5.66, 7.7, 10.3], [13.52, 3.73, 2.03], [14.25, 11.63, 1.85], [11.5, 6.14, 2.68], [6.12, 5.58, 6.94]]}}, "density": {"method": "The volume that VASP's r²SCAN+rVV10 gave after the learned potential's quench.", "known_error": "It was about 4% under the measured density in 32 chalcogenide glasses and films.", "g_per_cm3": 4.23}, "thermal_conductivity": {"method": "Calculated by the harmonic theory of Allen and Feldman, in r²SCAN+rVV10 without spin, by our plane-wave PAW DFT code. That relaxed the cell's atoms again at its volume, to 0.003 eV/Å, and found its force constants by perturbation theory, at 300 eV and Γ. They were interpolated to 4×4×4 wavevectors, with the long-ranged forces of the Born charges. A mode's diffusivity sums its couplings to the others by the heat flux, and we gave that sum's delta function a Gaussian's standard deviation of 0.39 meV, which is four spacings of the lower half of the modes. The modes have Bose–Einstein statistics, and the structure is frozen at every temperature. Anharmonicity, the long free paths of sound waves, any electrons' heat and a film's interfaces are left out.", "known_error": "It usually reads low, and it failed its check on changes. For about 35 chalcogenide glasses and films at room temperature, it gave a median of about 0.75 of the measured value, and 0.6 to 1.15 for eight in ten. Most bulk selenides read about 0.7, as did Ge₂Sb₂Te₅, the best-measured film, while one laboratory's films and two Te-rich glasses mostly read high. It followed the changes among bulk Ge–Ga–Se glasses, but among like tellurides it did worse than assuming none. Other temperatures are unchecked, and many such glasses soften or crystallise below 600 K.", "cautions": ["Some of these results are doubtful; see the notes after them."], "at_300_k_w_per_m_k": 0.148, "along_x_y_and_z_at_300_k_w_per_m_k": [0.138, 0.175, 0.132], "by_temperature_w_per_m_k": {"100 K": 0.134, "150 K": 0.142, "200 K": 0.145, "250 K": 0.147, "300 K": 0.148, "400 K": 0.149, "500 K": 0.15, "600 K": 0.15}, "notes_on_the_results": {"cautions": ["In this cell, some interpolated modes away from Γ are imaginary, and are left out."]}}, "dielectric_response": {"method": "Perturbation theory in r²SCAN+rVV10 by our DFT code, on one shifted k-point, with the ions' part from the harmonic modes at Γ. One soft mode can dominate that part in a cell.", "known_error": "These weren't checked against measurements, and defect levels in a quenched cell's gap can inflate them. In 99 chalcogenide cells the electronic constant was a median 6% above that of a method in VASP, and the static one 9%.", "electronic_dielectric_constant": 7.25, "static_dielectric_constant": 9.73, "mean_born_charges_e": {"As": 1.6, "Ge": 2.54, "S": -1.48, "Se": -0.98}}, "run_times": ["r²SCAN+rVV10 relaxation, perturbation theory with a field and Allen–Feldman sums in our DFT code (100 atoms): 1,158 s on 16 vCPUs (AMD EPYC)."]}